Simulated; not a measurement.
{"formula": "C13H15Cl2NO2", "space_group": "P-1", "property": "orbital make-up of the electronic states", "method": {"name": "r²SCAN+rVV10, with Löwdin's projections of the states", "program": "our DFT code", "known_error": "In our tests on 61 crystals, our DFT code and VASP agreed within 0.05 eV on a centre and 1 point on a share nine times in ten, but another choice of orbitals often changes a share by 10 to 60% of itself, and typically moves a centre by 0.1 eV, or by 0.3 for an early metal's d and 0.7 for a metal's p."}, "notes": ["Our DFT code projects the states on free atoms' orbitals, made orthogonal by Löwdin's method, and our own script averages over energy, so counts and shares are approximate.", "A shell's centre is the mean energy of the middle 80% of its filled states, over all its element's atoms, and its marks are the means around their 10% and 90% points. Its count includes its share of the bonds, so a formally empty shell has one too.", "Energies are from the valence-band top, and states are counted down to −12 eV. A shell may have gaps between its marks, so its centre is a mean and needn't be a level. Weight in a distant band can pull a mark far out, and the centre too.", "The shares of the highest filled and the lowest empty state are means over any states that are degenerate with them. Those within 0.3 eV can differ, since a flatter band nearby can outweigh that state.", "The rest of the states lies in shells that aren't named, such as most elements' outer s, or in no orbital, as between the atoms.", "The remaining notes are on the crystal's structure and ground state.", "In a crystal of molecules, the gap in r²SCAN+rVV10 was typically 35 to 45% narrower than by G₀W₀ in our tests."], "caution": "Some of these results are doubtful; see the notes after them.", "structure": {"cell": {"a": 7.443, "b": 9.094, "c": 10.233, "alpha": 101.29, "beta": 97.43, "gamma": 100.67}, "sites": [["C", "2i", 0.1373, 0.1206, 0.3487], ["C", "2i", 0.1183, 0.3565, 0.2926], ["C", "2i", 0.1798, 0.0638, 0.2253], ["C", "2i", 0.1587, 0.3046, 0.1665], ["C", "2i", 0.1928, 0.1563, 0.1296], ["C", "2i", 0.234, 0.1039, -0.0034], ["C", "2i", 0.2645, 0.9623, 0.952], ["C", "2i", 0.3019, 0.8999, 0.8197], ["C", "2i", 0.3226, 0.7471, 0.7916], ["C", "2i", 0.3154, 0.9823, 0.7176], ["C", "2i", 0.3627, 0.6791, 0.6684], ["C", "2i", 0.3519, 0.9147, 0.5935], ["C", "2i", 0.3799, 0.7653, 0.5709], ["H", "2i", 0.1373, 0.671, 0.167], ["H", "2i", 0.0822, 0.3008, 0.4772], ["H", "2i", 0.1208, 0.0547, 0.4252], ["H", "2i", 0.088, 0.4688, 0.3246], ["H", "2i", 0.1988, 0.9468, 0.2032], ["H", "2i", 0.1605, 0.3793, 0.0958], ["H", "2i", 0.3312, 0.6541, 0.1333], ["H", "2i", 0.2589, 0.8822, 0.0183], ["H", "2i", 0.2369, 0.1854, 0.9318], ["H", "2i", 0.303, 0.6821, 0.869], ["H", "2i", 0.2948, 0.099, 0.7337], ["H", "2i", 0.381, 0.5619, 0.6484], ["H", "2i", 0.3609, 0.9773, 0.5142], ["H", "2i", 0.3185, 0.3819, 0.8058], ["H", "2i", 0.5415, 0.482, 0.0938], ["O", "2i", 0.2117, 0.6702, 0.0955], ["O", "2i", 0.5584, 0.5892, 0.1364], ["N", "2i", 0.1106, 0.265, 0.3808], ["Cl", "2i", 0.0558, 0.2962, 0.6784], ["Cl", "2i", 0.4438, 0.6887, 0.4195]], "relaxed_in": "r²SCAN+rVV10", "starting_structure": "a measured one from the Crystallography Open Database"}, "values": {"filled_shells": {"C 2p": {"electrons_per_atom": 2.8, "centre_eV": -5.09, "lower_mark_eV": -9.7, "upper_mark_eV": -1.4}, "H 1s": {"electrons_per_atom": 0.6, "centre_eV": -6.36, "lower_mark_eV": -10.0, "upper_mark_eV": -3.5}, "O 2p": {"electrons_per_atom": 5.0, "centre_eV": -3.95, "lower_mark_eV": -7.8, "upper_mark_eV": -1.4}, "N 2p": {"electrons_per_atom": 3.4, "centre_eV": -7.05, "lower_mark_eV": -11.1, "upper_mark_eV": -2.7}, "Cl 3p": {"electrons_per_atom": 5.4, "centre_eV": -2.03, "lower_mark_eV": -5.4, "upper_mark_eV": -1.0}}, "shares_within_0.3_eV_of_the_valence_band_top_percent": {"C 2p": 85, "Cl 3p": 10, "N 2p": 4, "the rest": 1}, "shares_within_0.3_eV_of_the_conduction_band_bottom_percent": {"C 2p": 82, "N 2p": 13, "Cl 3p": 1, "the rest": 3}, "shares_of_the_highest_filled_state_percent": {"C 2p": 87, "Cl 3p": 11, "N 2p": 1, "the rest": 1}, "shares_of_the_lowest_empty_state_percent": {"C 2p": 82, "N 2p": 15, "Cl 3p": 1, "the rest": 3}}, "ground_state": {"method": "r²SCAN+rVV10", "program": "our DFT code", "energy_above_hull_meV_per_atom": 182, "magnetic_order": "none"}, "notes_on_the_results": {"notes": ["What a shell has below the lowest energy that is counted, as in the 2s bands of N, O and F, is left out, so its count can be short. That limit may run through a band here, so the marks and centres of N 2p may depend on it.", "The remaining notes are on the crystal's structure and ground state.", "The crystal's relaxation moved far from the starting structure.", "Its volume ends 7% smaller than in the measured structure from which it began. The calculation leaves out thermal and zero-point expansion.", "Started from a learned potential's guess instead, DFT relaxes the crystal into another form, with space group P-1 and 10.12 Å³ per atom, which is 5 meV per atom lower."]}, "run_times": {"this_property": ["Our DFT code, r²SCAN+rVV10 single point with density of states (66 atoms, 36 k-points, 336-point k-mesh for the density of states): 4.0 min on 16 vCPUs (Intel Xeon)."]}}